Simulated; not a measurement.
{"formula": "AgGa4Te7", "space_group": "Pmn2_1", "property": "refractive index and optical absorption", "method": {"name": "r²SCAN+rVV10 by independent particles, moved to HSE06's gap, without excitons, local fields, phonons or spin–orbit coupling", "program": "dft", "known_error": "In our test on PbTe, whose gap spin–orbit coupling nearly closes, this method falsely made it a solar cell of 28% efficiency."}, "notes": ["In a magnet one shift for all transitions is crude, and those within an ion's own shell, which colour many such crystals, are missing. If p, d or f levels of Te form a band edge, spin–orbit coupling mixes them, which can brighten a weak or forbidden transition, though not one that parity forbids.", "Spin–orbit coupling, which is left out, may change the gap and this spectrum.", "The onsets share the error of HSE06's gap. We have no test on such magnets, and in our tests on 44 magnetic insulators of 3d metals HSE06 missed the measured gap by 0.7 eV on average.", "The remaining notes are on the crystal's structure and ground state.", "The ground state's band edges weren't searched for again with spin–orbit coupling, so its gap with that may be too wide. The ground state's two gaps alone don't show whether spin–orbit coupling has inverted the bands.", "r²SCAN+rVV10 can choose the wrong magnetic order, or give one to a crystal that really has none."], "caution": "Some of these results are doubtful; see the notes after them.", "values": {"refractive_index_at_long_wavelengths": 3.52, "electronic_permittivity": 12.7, "refractive_index_at_589_nm": 3.15, "refractive_index_at_589_nm_by_polarisation": {"along a": 2.59, "along b": 3.38, "along c": 3.47}, "birefringence_at_long_wavelengths": 1.183, "birefringence_at_589_nm": 0.882, "abbe_number": null, "onset_of_direct_absorption_at_1_per_μm_eV": 0.65, "onset_above_band_gap_eV": 0.18, "onset_of_direct_absorption_at_10_per_μm_eV": 0.73, "direct_absorption_at_589_nm_per_μm": 7.4, "efficiency_of_an_ideal_solar_cell_0.5_μm_thick_by_direct_absorption_percent": 12.1}, "structure": {"cell": {"a": 15.969, "b": 7.39, "c": 6.993}, "sites": [["Ag", "2a", 0, 0.1685, 0], ["Ga", "4b", 0.1285, 0.672, 0.0856], ["Ga", "4b", 0.2395, 0.8298, 0.5716], ["Te", "2a", 0, 0.8147, 0.9099], ["Te", "4b", 0.1061, 0.6543, 0.4531], ["Te", "4b", 0.1399, 0.355, 0.9149], ["Te", "4b", 0.2336, 0.1686, 0.4492]], "relaxed_in": "r²SCAN+rVV10", "starting_structure": "a calculated one from the Alexandria database"}, "ground_state": {"method": "r²SCAN+rVV10", "program": "dft", "energy_above_hull_meV_per_atom": 105, "magnetic_order": "antiferromagnetic"}, "notes_on_the_results": {"notes": ["Spin–orbit coupling takes much of r²SCAN+rVV10's gap, so this spectrum, which lacks it, may be far from the real one.", "Every transition is moved up by 0.27 eV, which makes the least direct gap 0.65 eV, as in HSE06. The band gap in HSE06 is 0.47 eV, and without phonons nothing is absorbed between the two.", "The transition across r²SCAN+rVV10's least direct gap is weak: its Kane energy 2|p|²/m is 0.43 eV, as a mean over polarisations (1.3 along a, 0.00 along b and 0.01 along c). The first transition at that point whose mean Kane energy is 1 eV or more lies 1.74 eV higher. But absorption is strong just above that gap, so the transition across the least direct gap doesn't describe the edge.", "The polarisations' onsets lie close together: their spread, from where one reaches 1 per μm to where all do, is 0.04 eV.", "Up to 8 eV, the mean ε₂, smoothed by 0.1 eV, has peaks of 9.7 at 0.9 eV, 8.8 at 3.1 eV and 11 at 4.8 eV.", "Light of 589 nm lies above the direct gap, so the index there is the real part of a complex one, which we haven't tested and which can change fast with the wavelength. The mean index rises by 0.5878 from 656 to 486 nm, for an Abbe number of 3.7, which doesn't count, since the crystal absorbs at or near those wavelengths.", "The mean indices, the absorption, its onsets and the efficiency are from n and k averaged over the three principal polarisations, whose permittivities are the eigenvalues of the complex tensor. The electronic permittivity is the mean of those eigenvalues in the static limit, and so needn't be the mean index squared. At 589 nm the three polarisations have indices of 2.59, 3.38 and 3.47, and coefficients 4πk/λ of 18, 3.2 and 1.3 per μm. Where the polarisations differ much, a real film or powder can be far from their mean, depending on its grains' size and orientation.", "Sunlight (AM1.5G) offers 66.8 mA/cm² above the band gap of 0.47 eV, of which a film 500 nm thick on a mirror, with no reflection at its front, absorbs 61.1 by direct transitions. With only the radiative loss of a perfect absorber with that gap, a film's efficiency would be 12.1%.", "The remaining notes are on the crystal's structure and ground state.", "In r²SCAN+rVV10, a gap as narrow as this crystal's is often half the real one, or less."]}, "run_times": {"this_property": ["HSE06 single point with band energies (48 atoms, 4 k-points, bands at 3 k-points, spin-polarised): 5.8 min on 32 vCPUs (Intel Xeon).", "PBEsol+U single point (48 atoms, 3 k-points, spin-polarised): 57 s on 4 vCPUs (Intel Xeon).", "HSE06 single point (48 atoms, 4 k-points, spin-polarised): 2.0 min on 32 vCPUs (Intel Xeon).", "r²SCAN+rVV10 single point with independent-particle optics (48 atoms, 72 k-points, 36-point k-mesh for the optics, 646 bands, k·p interpolation between the k-points, spin-polarised): 22 min on 16 vCPUs (Intel Xeon).", "r²SCAN+rVV10 single point with independent-particle optics (48 atoms, 72 k-points, 1 k-point for the optics, 63 empty bands, spin-polarised): 18 min on 32 vCPUs (Intel Xeon).", "Together these used 20 vCPU-hours."]}}